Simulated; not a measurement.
{"material": "amorphous Al₇₂Si₂₈ oxynitride with 40% N", "family": "silicate glasses and oxynitrides", "design": {"base": "Al", "second": "Si", "second_percent": 28, "third": null, "third_percent": 0, "fourth": null, "fourth_percent": 0, "nitrogen": 40}, "nominal_atomic_percent": {"Al": 30.42, "N": 23.1, "O": 34.65, "Si": 11.83}, "method": "One cell of this glass, which learned potentials quenched from the melt and DFT then relaxed. One cell's values scatter about the glass's. Springs kept the hot anions from pairing. So fast a quench leaves more disorder than a real glass has, and the composition may really crystallise or unmix. VASP then calculated the cells in r²SCAN+rVV10 at one k-point, without spin. A learned potential proposes how the ions follow a strain or a field, and directions in which it slides are pinned. That can leave one cell's modulus a fifth too high. The moduli are Voigt's averages, an upper bound. Neighbours are counted within 1.32 times the cation's usual distance to its three nearest anions, and their means are over the cations. The mean bond length averages each kind of bond's median. The formation energy is from the elements' crystals and molecules, with no correction. The electrons' responses are plain r²SCAN's. The spectrum is of independent electrons on a finer mesh, with the empty bands raised by HSE06's shift. Tauc's line is fitted where α is 30,000 to 200,000 per cm, and no gap is given where it ends well below the cells' lowest transitions. The index is at 633 nm, from ε∞ in a finite field, with that spectrum's dispersion.", "check_against_measurements": {"summary": "Against measurements on dense films and bulk glasses of oxides and oxynitrides, this method's mean error, and its root-mean-square error in a change, were: density 1% low and 5% (45 cases); Young's modulus 18% low and 21% (29 cases); index 1% high and 3% (34 cases); dielectric constant κ 3% low and 37% (76 cases); Tauc gap 13% low and 23% (31 cases, and 1 with no value). Over amorphous materials of all sorts, they were 1% high and 2% for 50 bond lengths, and 1% high and 13% for 53 coordination numbers. No formation energy or thermal conductivity was compared.", "properties": {"density": {"bar": "met", "least_change_taken_as_resolved": "12%"}, "Young's modulus": {"bar": "missed, with an error in a change of 21% (23% among films), against a bar of 11% and 64% for predicting no change", "least_change_taken_as_resolved": "26%"}, "refractive index": {"bar": "missed, with an error in a change of 4.1% among films, against a bar of 3.5% and 19% for predicting no change", "least_change_taken_as_resolved": "7%"}, "dielectric constant κ": {"bar": "missed, with an error in a change of 37% (45% among films), against a bar of 15% and 90% for predicting no change", "least_change_taken_as_resolved": "45%"}, "Tauc gap": {"bar": "missed, with an error in a change of 23%, against a bar of 9% and 39% for predicting no change", "least_change_taken_as_resolved": "26%"}, "mean bond length": {"bar": "missed, with an error in a change of 2.7% among films, against a bar of 2% and 22% for predicting no change", "least_change_taken_as_resolved": "4%"}, "mean coordination number": {"bar": "missed, with an error in a change of 13% (15% among films), against a bar of 10% and 69% for predicting no change", "least_change_taken_as_resolved": "17%"}}}, "atoms_in_the_cell": {"Al": 32, "N": 24, "O": 36, "Si": 12}, "density_g_per_cm3": 3.162, "youngs_modulus_gpa": 200.061, "mean_coordination": 4.386, "mean_bond_length_angstrom": 1.827, "formation_energy_ev_per_atom": -2.339, "bulk_modulus_gpa": 147.855, "shear_modulus_gpa": 78.487, "failures": [], "structure_from_the_learned_potential": {"cubic_cell_side_angstrom": 10.362, "positions_angstrom": {"Al": [[0.076, 5.25, 2.351], [7.6, 5.792, 3.751], [6.293, 8.749, 3.609], [3.647, 1.246, 3.631], [5.18, 3.717, 2.036], [9.108, 8.596, 4.344], [9.969, 3.358, 0.025], [0.992, 2.086, 2.075], [4.517, 6.086, 2.99], [0.291, 0.333, 9.987], [7.456, 4.941, 10.027], [1.908, 8.042, 7.501], [9.974, 3.228, 7.112], [8.855, 3.316, 4.044], [7.946, 1.59, 8.405], [6.018, 7.814, 0.787], [5.399, 10.154, 9.045], [3.484, 1.559, 0.505], [2.853, 4.231, 3.737], [2.478, 9.733, 1.047], [1.848, 9.142, 4.7], [6.845, 2.347, 0.386], [0.501, 5.617, 9.03], [9.06, 0.801, 2.277], [4.918, 4.51, 7.593], [4.18, 9.471, 6.047], [0.569, 5.508, 5.142], [5.562, 7.012, 8.485], [10.071, 10.228, 6.879], [5.516, 4.147, 4.796], [9.418, 7.199, 6.822], [8.187, 9.05, 8.729]], "N": [[2.59, 1.037, 2.087], [10.071, 1.536, 0.854], [2.033, 5.822, 10.152], [10.215, 3.826, 5.392], [5.53, 3.297, 6.416], [8.83, 4.74, 3.005], [5.766, 8.883, 5.456], [4.0, 5.457, 4.661], [10.025, 1.881, 3.517], [3.606, 4.767, 1.999], [9.319, 0.303, 8.635], [2.256, 0.44, 9.832], [3.007, 3.148, 10.151], [10.069, 6.98, 1.787], [4.148, 10.223, 7.728], [7.124, 0.787, 6.799], [6.523, 5.294, 8.379], [8.48, 8.771, 6.851], [8.103, 3.139, 7.206], [6.383, 8.583, 9.145], [2.859, 8.054, 5.874], [0.943, 3.869, 1.411], [0.602, 3.707, 8.631], [9.334, 5.31, 10.126]], "O": [[4.714, 10.33, 0.422], [3.087, 0.082, 4.891], [7.36, 1.243, 1.745], [7.694, 7.532, 3.759], [0.732, 9.299, 0.712], [0.457, 7.142, 7.948], [1.4, 9.774, 7.534], [6.358, 4.021, 0.704], [5.141, 0.198, 3.18], [9.485, 9.439, 2.685], [7.84, 9.899, 4.451], [7.101, 5.256, 5.489], [2.105, 2.633, 4.332], [5.267, 7.549, 2.552], [7.286, 2.677, 4.586], [3.266, 4.311, 7.886], [4.808, 6.706, 10.154], [5.164, 2.035, 1.301], [6.025, 4.959, 3.176], [0.175, 9.476, 5.245], [1.89, 5.724, 6.275], [2.36, 1.908, 7.655], [6.661, 9.263, 1.704], [8.968, 5.596, 7.29], [0.128, 1.562, 6.309], [4.485, 2.96, 3.68], [9.085, 8.068, 9.835], [8.25, 2.956, 9.817], [6.478, 1.227, 9.399], [4.569, 6.307, 7.098], [1.574, 8.637, 3.056], [1.382, 5.316, 3.607], [9.909, 6.975, 5.128], [3.069, 7.837, 8.733], [3.106, 8.121, 1.002], [7.351, 6.573, 0.721]], "Si": [[0.582, 2.338, 4.893], [3.155, 7.086, 10.149], [6.906, 2.336, 6.165], [5.836, 0.361, 1.722], [7.175, 9.675, 5.964], [7.565, 4.816, 7.047], [3.345, 6.386, 5.933], [0.313, 8.491, 2.051], [2.318, 3.246, 8.585], [2.637, 0.397, 8.192], [8.996, 6.827, 0.485], [2.442, 4.455, 0.741]]}}, "structure_relaxed_by_dft": {"cubic_cell_side_angstrom": 10.352, "positions_angstrom": {"Al": [[0.085, 5.236, 2.351], [7.592, 5.788, 3.735], [6.286, 8.753, 3.608], [3.638, 1.248, 3.638], [5.178, 3.713, 2.036], [9.103, 8.584, 4.314], [9.958, 3.358, 0.02], [0.987, 2.08, 2.065], [4.515, 6.08, 2.993], [0.292, 0.326, 9.98], [7.454, 4.93, 10.016], [1.912, 8.042, 7.502], [9.962, 3.232, 7.104], [8.847, 3.303, 4.037], [7.946, 1.587, 8.401], [6.012, 7.805, 0.794], [5.387, 10.143, 9.039], [3.479, 1.567, 0.495], [2.854, 4.217, 3.739], [2.499, 9.732, 1.037], [1.839, 9.135, 4.706], [6.839, 2.344, 0.385], [0.503, 5.623, 9.022], [9.048, 0.798, 2.271], [4.91, 4.509, 7.59], [4.181, 9.471, 6.043], [0.559, 5.504, 5.131], [5.55, 7.006, 8.484], [10.054, 10.212, 6.872], [5.522, 4.137, 4.787], [9.416, 7.197, 6.813], [8.176, 9.041, 8.738]], "N": [[2.585, 1.041, 2.083], [10.052, 1.536, 0.849], [2.032, 5.819, 10.142], [10.207, 3.816, 5.38], [5.538, 3.301, 6.418], [8.826, 4.728, 2.999], [5.761, 8.871, 5.452], [3.998, 5.445, 4.665], [10.026, 1.871, 3.512], [3.6, 4.759, 2.0], [9.313, 0.298, 8.63], [2.249, 0.45, 9.822], [3.02, 3.155, 10.123], [10.071, 6.964, 1.794], [4.145, 10.23, 7.718], [7.128, 0.782, 6.794], [6.516, 5.292, 8.371], [8.469, 8.761, 6.86], [8.094, 3.138, 7.198], [6.37, 8.57, 9.146], [2.861, 8.047, 5.871], [0.94, 3.86, 1.398], [0.6, 3.711, 8.621], [9.323, 5.312, 10.108]], "O": [[4.688, 10.319, 0.423], [3.081, 0.081, 4.891], [7.352, 1.246, 1.747], [7.688, 7.527, 3.741], [0.754, 9.285, 0.708], [0.458, 7.141, 7.947], [1.399, 9.766, 7.52], [6.352, 4.016, 0.705], [5.13, 0.198, 3.187], [9.484, 9.428, 2.668], [7.839, 9.885, 4.449], [7.086, 5.252, 5.472], [2.118, 2.626, 4.35], [5.262, 7.546, 2.557], [7.275, 2.673, 4.582], [3.255, 4.306, 7.845], [4.806, 6.689, 10.154], [5.156, 2.032, 1.302], [6.018, 4.959, 3.17], [0.165, 9.464, 5.24], [1.872, 5.728, 6.266], [2.339, 1.91, 7.641], [6.649, 9.262, 1.699], [8.96, 5.59, 7.259], [0.107, 1.557, 6.305], [4.488, 2.95, 3.679], [9.068, 8.071, 9.854], [8.24, 2.961, 9.805], [6.474, 1.22, 9.392], [4.562, 6.304, 7.097], [1.579, 8.618, 3.066], [1.386, 5.299, 3.607], [9.894, 6.974, 5.111], [3.076, 7.838, 8.731], [3.111, 8.114, 1.012], [7.338, 6.561, 0.731]], "Si": [[0.583, 2.327, 4.892], [3.157, 7.079, 10.145], [6.899, 2.327, 6.164], [5.818, 0.368, 1.723], [7.169, 9.657, 5.964], [7.549, 4.81, 7.036], [3.337, 6.378, 5.931], [0.33, 8.476, 2.043], [2.31, 3.251, 8.565], [2.632, 0.403, 8.181], [8.985, 6.816, 0.501], [2.443, 4.45, 0.737]]}}, "run_times": ["melt and quench on the learned potential PET-MAD-S 1.6, 6 runs (97 to 104 atoms): 3,228 to 9,277 s each on 4 vCPUs (AMD EPYC, Intel Xeon).", "r²SCAN+rVV10 relaxation in VASP, 6 runs (97 to 104 atoms): 184 to 327 s each on 16 vCPUs (AMD EPYC, Intel Xeon).", "r²SCAN response to a field in VASP, 4 runs (97 to 104 atoms): 368 to 654 s each on 16 vCPUs (AMD EPYC, Intel Xeon).", "r²SCAN+rVV10 force constants in VASP, 4 runs (97 to 104 atoms): 437 to 658 s each on 16 vCPUs (AMD EPYC, Intel Xeon).", "r²SCAN+rVV10 elastic constants in VASP, 6 runs (97 to 104 atoms): 466 to 852 s each on 16 vCPUs (AMD EPYC, Intel Xeon).", "HSE06 levels in VASP, 4 runs (97 to 104 atoms): 67 to 130 s each on 16 vCPUs (AMD EPYC, Intel Xeon).", "r²SCAN optical spectrum in VASP, 4 runs (97 to 104 atoms): 344 to 701 s each on 16 vCPUs (AMD EPYC)."]}